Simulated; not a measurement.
{"formula": "NbWO4", "space_group": "Cmmm", "property": "effective masses", "method": {"name": "r²SCAN+U without spin–orbit coupling or phonons, as the bare bands' conductivity masses, averaged over each edge's carriers at 300 K", "program": "The DFT code and BoltzTraP2 26.3.1", "known_error": "We have no test on magnets, whose masses depend strongly on the functional and the U."}, "notes": ["A carrier's mass is the harmonic mean over directions.", "The distance to the next band is the least at one k-point, among the states within 0.1 eV of the edge.", "Spin–orbit coupling on its heavy atoms can change the masses markedly.", "The moments are held in their order, which a real crystal may have lost at 300 K. Another order, even of nearly the same energy, can halve or double a heavy mass.", "These masses can depend strongly on the U, and with the same U two codes differed by a quarter in one of our tests. Real carriers in such a crystal may hop as small polarons, which are left out.", "The remaining notes are on the crystal's structure and ground state.", "The gap in r²SCAN+U may be too narrow, but a U on Mo or W can also open a gap in a crystal that is really a metal.", "The magnetic orders were compared without spin–orbit coupling, which is strong on W, and can change which is lowest.", "r²SCAN+U can choose the wrong magnetic order, or give one to a crystal that really has none."], "caution": "Some of these results are doubtful; see the notes after them.", "values": {"electron_mass_mₑ": 0.9, "electron_masses_by_direction_mₑ": {"along b": 0.49, "along c": 0.79, "along a": 32}, "electron_density_of_states_mass_mₑ": 2.0, "effective_density_of_conduction_states_at_300_K_per_cm3": 6.9e+19, "distance_to_the_next_conduction_band_of_its_spin_eV": 0.73, "hole_mass_mₑ": 1.5, "hole_masses_by_direction_mₑ": {"along b": 0.82, "along a": 2.0, "along c": 3.3}, "hole_density_of_states_mass_mₑ": 2.6, "effective_density_of_valence_states_at_300_K_per_cm3": 1.1e+20, "distance_to_the_next_valence_band_of_its_spin_eV": 0.28}, "structure": {"cell": {"a": 6.76, "b": 6.8, "c": 3.123}, "sites": [["Nb", "2a", 0, 0, 0], ["W", "2c", 0.5, 0, 0.5], ["O", "4g", 0.2904, 0, 0], ["O", "4j", 0, 0.188, 0.5]], "relaxed_in": "r²SCAN+U (U = 3 eV on W)", "starting_structure": "a calculated one from the Alexandria database"}, "ground_state": {"method": "r²SCAN+U", "program": "dft", "energy_above_hull_meV_per_atom": 66, "magnetic_order": "antiferromagnetic"}, "notes_on_the_results": {"notes": ["HSE06 leaves no gap, so the real crystal may be a semimetal without these band edges.", "The magnetic cell is twice as large as the crystal's primitive cell. That folds the bands, so the next band can be the same one, brought from another wavevector.", "The remaining notes are on the crystal's structure and ground state.", "Another structure of this formula, one built by analogy in space group I4_1md, lies 13 meV per atom below the crystal.", "The lowest calculated mixture of competing phases rests on the fitted energy of W, with which that metal's compounds are usually off by 0.1 eV for each of its atoms, and seldom by over 0.3. Alloys and other metal-rich compounds of W are left out in r²SCAN+U, and one of them might lower the mixture.", "Against the structure on which the magnetic orders were first compared, the lowest one's relaxation strains the crystal by up to 1.5% and shifts atoms by up to 0.04 Å.", "A U works against bonds between atoms of Mo or W, and favours moments in their place. In this crystal, atoms of Mo or W have moments, and their polyhedra share edges or faces. Not all such neighbours really bond. But if these do, their moments, their couplings and the gap may be false, and a form with shorter bonds may be more stable. An oxide may also seem much more stable than it is: of 36 with such moments, the U lowered the energy above the hull in 28, and by over 100 meV per atom in 11."]}, "run_times": {"this_property": ["r²SCAN+U single point with band energies, 5 runs (12 atoms, 256 k-points, spin-polarised): from 11 s (bands at 75 k-points) to 15 s (bands at 320 k-points) on 16 vCPUs (AMD EPYC), summing to 67 s.", "BoltzTraP2, band interpolation and Boltzmann transport (12 atoms, 6 bands, 565 irreducible k-points): 7 s on 4 vCPUs (AMD EPYC).", "Together these used 18 vCPU-minutes."]}}